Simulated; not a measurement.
{"formula": "HfNbAg2Ge4", "space_group": "P4mm", "property": "Bader charges", "method": {"name": "r²SCAN, with Bader's analysis of the density", "program": "our DFT code", "known_error": "In our tests on over 100 crystals, our DFT code's and VASP's mean charges of an element differed by 0.01 e in the median, and by about 0.3 e at most, in perchlorates, where our DFT code's match a calculation with all the electrons."}, "notes": ["Sites are numbered by element in the order of the structure's list, and are given only where an element's atoms differ by 0.05 e or more.", "A Bader charge is not an oxidation state: in a salt it's usually smaller, and in an alloy it also counts how the atoms share the space.", "Our own script averages the atoms' charges, and gives any maximum of the density on a bond between two like atoms of a non-metal or metalloid to those atoms.", "Electrons between the atoms, as in an electride, count as an atom's unless the density has a maximum there.", "The values leave out spin–orbit coupling."], "structure": {"cell": {"a": 3.784, "c": 9.652}, "sites": [["Hf", "1a", 0, 0, 0], ["Nb", "1b", 0.5, 0.5, 0.434], ["Ag", "2c", 0.5, 0, 0.7172], ["Ge", "1a", 0, 0, 0.5119], ["Ge", "1b", 0.5, 0.5, 0.9255], ["Ge", "2c", 0.5, 0, 0.2239]], "relaxed_in": "r²SCAN", "starting_structure": "a calculated one from the Open Quantum Materials Database"}, "values": {"mean_charges_e": {"Hf": 1.54, "Nb": 1.07, "Ag": -0.17, "Ge": -0.57}, "charges_of_unlike_sites_e": {"Ge1": -0.53, "Ge2": -0.81, "Ge3": -0.47}, "mean_basin_volumes_Å3": {"Hf": 14.4, "Nb": 15.4, "Ag": 16.7, "Ge": 18.7}}, "ground_state": {"method": "r²SCAN", "program": "our DFT code", "energy_above_hull_meV_per_atom": 108, "magnetic_order": "none"}, "run_times": {"this_property": ["Our DFT code, r²SCAN single point with Bader charges (8 atoms, 648 k-points): 51 s on 4 vCPUs (Intel Xeon)."]}}